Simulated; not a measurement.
{"fragment": "HN(CH3)2", "formula": "C2H7N", "face": "RuAl(100)", "about": "Part of a network of reactions for the thermal atomic layer deposition of RuAl on itself. The slab was cut from the crystal at rev-vdW-DF2's lattice (a = 2.993 Å), and is 8.8 Å thick, with its lowest 57% of atoms held and Al outermost. In rev-vdW-DF2 it had the lowest surface energy of 8 endings of 5 low-index faces that aren't polar, each in its smallest cell, at chemical potentials midway between those of the film's equilibria with its two neighbouring solids. In rev-vdW-DF2's tests of this slab with Cl, CO and an adatom, a finer k-mesh than the energies' moved an energy of adsorption by up to 0.02 eV (0.9%), a wider cell (where the site was the same) by 0.02 eV (0.9%), and more held layers by 0.02 eV (1.2%), where the percentages are of those energies' mean size.", "method": "Plane-wave PAW DFT. rev-vdW-DF2 made the structures and vibrations, from starts that learned potentials proposed, and r²SCAN+rVV10, optB88-vdW and RPBE are single points on those structures. optB88-vdW is close kin to rev-vdW-DF2, so their agreement shows little, and RPBE has no dispersion, so it binds large fragments too weakly. A star marks what is adsorbed. Each fragment is alone in its cell on a clean face, where a film that grows is crowded and rough. Energies are electronic, with no zero-point energy unless they say so. The slab is Al48Ru36, with its lowest 48 atoms held, in a cell of 1.07 nm² by 25 Å, with a dipole correction. Its k-mesh is 2×2 shifted for structures and 3×3 for energies, which are extrapolated from a Gaussian smearing of 0.2 eV. Each energy had a search for lower electronic states. rev-vdW-DF2's also tested for a magnet, and the other methods have spin only where it found one. Free molecules and solids were relaxed in rev-vdW-DF2 too, in cells and meshes of their own, and each method has one cutoff for them and the slab. Atoms count as bonded within 1.22 times the sum of their covalent radii plus 0.1 Å, and hollows of different stacking aren't told apart. Wavenumbers are with the slab held still, so by the reduced mass the stretch of a bond to one of its atoms is too low, by up to about half where that atom is much the lighter.", "search": "The learned potential PET-MAD relaxed 112 starts, which were made by docking it at random sites. It then tried 64 changes to the lowest. Another learned potential relaxed 144 more starts. DFT relaxed 2 of the proposed structures.", "known_errors": ["Against 9 binding energies of H, O and small molecules on Ru, Rh and Ir, derived from measurements, the mean absolute error was 0.33 eV (29% of the mean size) in rev-vdW-DF2, 0.49 (43%) in r²SCAN+rVV10, 0.33 (29%) in optB88-vdW and 0.29 (25%) in RPBE. In rev-vdW-DF2, all of them were too strong. RPBE's error is mostly that of NH₃ and two alkanes, which it binds too weakly or not at all. In rev-vdW-DF2, 7 differences between them of over 0.2 eV (0.61 on average) were 25% off, and 100% had the right sign. So rev-vdW-DF2 missed our pass mark (0.2 eV and 25%, with differences under 50% off and 85% right in sign). Trends between faces are barely tested. No measured case had a halogen, a precursor or a large ligand, or was on Mo or a compound.", "A random 75 early fragments were searched again, about three times as hard and from another seed. In rev-vdW-DF2 that found a state over 0.1 eV lower (3% of a mean formation energy) in 6 of them, by at most 0.8 eV. The larger ones among them had had about 50 to 65 starts on PET-MAD, where later ones have 112."], "adsorption_energy_eV": {"reaction": "HN(CH3)2(g) → HN(CH3)2*", "rev-vdW-DF2": -1.14, "r²SCAN+rVV10": -1.22, "optB88-vdW": -1.18, "RPBE": -0.47, "range": "0.75 eV, 75% of their mean size (0.08 eV without RPBE)", "signs": "agree"}, "formation_energy_eV": {"reaction": "2 CH4(g) + NH3(g) → HN(CH3)2* + 2 H2(g)", "rev-vdW-DF2": 0.75, "r²SCAN+rVV10": 0.9, "optB88-vdW": 0.7, "RPBE": 1.72, "range": "1.02 eV, 100% of their mean size (0.20 eV without RPBE)", "signs": "agree"}, "desorption": {"about": "Whole, by detailed balance with an ideal gas, assuming that every collision sticks with no barrier, on 15 sites a nm². It may react sooner. The adsorbate's atoms vibrate harmonically on a rigid slab, with imaginary modes and those under 50 cm⁻¹ raised to that, which understates the entropy of what is loosely bound.", "°C": [200, 300, 400], "rev-vdW-DF2_zero_point_change_on_adsorbing_eV": 0.07, "free_energy_of_adsorption_at_10_Pa_eV": {"rev-vdW-DF2": [0.16, 0.42, 0.67], "r²SCAN+rVV10": [0.09, 0.34, 0.59], "optB88-vdW": [0.13, 0.38, 0.63], "RPBE": [0.83, 1.08, 1.33]}, "log10_rate_constant_per_s": {"rev-vdW-DF2": [5.8, 7.7, 9.0], "r²SCAN+rVV10": [5.0, 7.0, 8.4], "optB88-vdW": [5.4, 7.4, 8.7], "RPBE": [12.9, 13.6, 14.0], "range": [7.9, 6.6, 5.6], "range_without_RPBE": [0.8, 0.7, 0.6]}}, "in_rev-vdW-DF2": {"bonded": "N to 1 Al", "bonds_to_the_slab_Å": {"N5–Al(s)": [2.14]}, "own_bonds_Å": {"C1–N5": 1.48, "N5–C7": 1.48}, "bader_charge_e": -0.14, "bader_charges_e": {"C1": 0.29, "N5": -1.14, "C7": 0.29}, "work_function_eV": {"clean": 3.36, "with_it": 2.57}, "largest_move_of_a_slab_atom_Å": 0.15, "wavenumbers_cm-1": "50 71 91 180 221 234 249 367 428 873 969 994 1038 1097 1186 1222 1378 1394 1409 1425 1439 1441 1448 2919 2923 2987 2988 3020 3021 3268", "structure_Å": "C1 0.00 0.00 2.97; H2 -0.60 0.79 2.50; H3 1.06 0.26 2.86; H4 -0.24 -0.07 4.04; N5 -0.25 -1.29 2.28; H6 -1.26 -1.49 2.32; C7 0.47 -2.38 2.97; H8 1.55 -2.22 2.85; H9 0.22 -2.41 4.04; H10 0.21 -3.34 2.50; Al(s) -0.06 -1.25 0.15"}, "run_times": ["a search for a fragment's poses with the learned potential PET-MAD (94 atoms): 461 s on 16 vCPUs (AMD EPYC).", "relaxations with a learned potential, and not DFT (94 atoms): 11 s on one shared H100.", "rev-vdW-DF2 relaxation of a slab, 3 runs (84 to 94 atoms): 28 to 181 s each on 16 vCPUs (AMD EPYC).", "rev-vdW-DF2 single point on a slab, with a search for lower electronic states, 3 runs (84 to 94 atoms): 19 to 385 s each on 16 vCPUs (AMD EPYC).", "r²SCAN+rVV10 single point on a slab, with a search for lower electronic states, 2 runs (84 to 94 atoms): 89 to 197 s each on 16 vCPUs (AMD EPYC).", "optB88-vdW single point on a slab, with a search for lower electronic states, 2 runs (84 to 94 atoms): 42 to 54 s each on 16 vCPUs (AMD EPYC).", "RPBE single point on a slab, with a search for lower electronic states, 2 runs (84 to 94 atoms): 21 to 44 s each on 16 vCPUs (AMD EPYC).", "rev-vdW-DF2 force constants of an adsorbate by finite differences in the DFT code, 2 runs (94 atoms): 418 to 622 s each on 16 vCPUs (AMD EPYC)."]}